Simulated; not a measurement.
{"formula": "Zr2Fe2In", "space_group": "Cmmm", "property": "relaxed structure and formation energy", "method": {"name": "r²SCAN", "program": "dft", "known_error": "On magnetic metals in our tests, it missed measured formation enthalpies by 0.08 eV per atom and volumes by 2% on average. Its competing phases and elements may have used any of our builds. Put on one zero, their energies agreed within 0.13 meV per atom in nine of ten, but about one magnetic run in fifty ended in another state."}, "notes": ["A learned potential took the relaxation's first steps, and DFT finished it. No distortion of lower symmetry was looked for, except any that an order of spins or orbitals brings, so the crystal may be unstable against one.", "The hull is built from a list of measured and predicted phases of these elements, in the same method. Most of those were relaxed by a learned potential and then loosely by DFT, which in a few left the potential's cell as it was.", "In our tests the cohesive energies of 22 transition metals missed by 0.4 eV per atom on average, and a compound carries its elements' errors in proportion.", "The states at the Fermi level are averaged over about 0.1 eV.", "r²SCAN puts the magnetic metals Cr, Fe and Co too low in energy beside many of their compounds, so one that has been made can seem unstable, most of all where that element is among its competing phases. In our tests, the formation energies of CoSb, Co₂P, Zr₂Co, HfCo₂, FeGe, FeSi and Cr₃Si lay about 0.1 to 0.2 eV per atom above measured ones, but those of Pt's alloys with Cr or Fe (CrPt₃, FePt, FePt₃ and Fe₃Pt) lay about as far below.", "r²SCAN can give a metal moments that are too large, or that the real one lacks, and can choose the wrong order."], "caution": "Some of these results are doubtful; see the notes after them.", "values": {"formation_energy_eV_per_atom": -0.166, "energy_above_hull_meV_per_atom": 128, "cohesive_energy_eV_per_atom": 4.79, "band_gap_eV": 0.0, "states_at_fermi_level_per_eV_per_atom": 0.58, "unenhanced_sommerfeld_coefficient_mJ_per_K2_per_mol_of_atoms": 1.37, "density_g_per_cm3": 7.44, "volume_Å3_per_atom": 18.25, "magnetic_order": "antiferromagnetic", "kind_of_order_is_decided_in_this_method": false, "net_moment_μB_per_formula_unit": 0.0, "dimensions_of_bonding": 3, "is_polar": false, "nearest_neighbours_Å": {"Fe–Fe": 2.34, "Zr–Fe": 2.7, "Fe–In": 2.79}, "neighbours": {"Zr": "6 Fe (4 at 2.70 and 2 at 2.91 Å), 4 In at 3.19 Å and 2 Zr at 3.53 Å", "Fe": "2 Fe at 2.34 Å (105° apart), 6 Zr (4 at 2.70 and 2 at 2.91 Å) and 1 In at 2.79 Å", "In": "2 Fe at 2.79 Å (180° apart), 8 Zr at 3.19 Å and 2 In at 3.53 Å"}, "lowest_mixture_of_other_formulas": [{"formula": "ZrFe2", "space_group": "Fd-3m", "share_of_atoms": 0.6, "formation_energy_eV_per_atom": -0.199, "structure_is_from": "the Materials Project"}, {"formula": "ZrIn", "space_group": "P4/mmm", "share_of_atoms": 0.4, "formation_energy_eV_per_atom": -0.434, "structure_is_from": "the Materials Project"}], "energy_above_that_mixture_meV_per_atom": 128}, "structure": {"cell": {"a": 3.695, "b": 14.007, "c": 3.526}, "sites": [["Zr", "4i", 0, 0.1361, 0], ["Fe", "4j", 0, 0.301, 0.5], ["In", "2c", 0.5, 0, 0.5]], "relaxed_in": "r²SCAN", "before_relaxation": {"source": "a calculated one from the Alexandria database", "space_group": "Cmmm", "cell": {"a": 3.611, "b": 13.861, "c": 3.616}, "sites": [["Zr", "4i", 0, 0.1391, 0], ["Fe", "4j", 0, 0.299, 0.5], ["In", "2c", 0.5, 0, 0.5]]}}, "notes_on_the_results": {"notes": ["The formation energy is relative to ω-Zr (lower in r²SCAN than its usual form), ferromagnetic bcc Fe and tetragonal In.", "Another structure of this formula, one built by analogy with a form of Zr₂Ni₂In, in space group P4/mbm, lies 8 meV per atom below the crystal. That structure has a formation energy of −0.173 eV per atom and 18.1 Å³ per atom, and is listed with 10 atoms in its primitive cell. On its own mesh of k-points, that structure's gap is zero in r²SCAN.", "The magnetic order is undecided, since the lowest states are too close to rank with confidence."]}, "run_times": {"relaxation_and_ground_state": ["The learned potential PET-OMat, first guess at the structure, which DFT may not use (5 atoms): 9 s on 4 vCPUs (AMD EPYC).", "r²SCAN single point, 16 runs: from 6 s (5 atoms, 100 k-points, spin-polarised) to 46 s (5 atoms, 1,080 k-points, spin-polarised) on 4 vCPUs, summing to 7.3 min.", "r²SCAN single point, 8 runs (spin-polarised): from 5 s (10 atoms, 288 k-points, light settings) to 32 s (20 atoms, 144 k-points, light settings) on 16 vCPUs, summing to 2.5 min.", "r²SCAN relaxation, 4 runs (spin-polarised): from 10 s (10 atoms, 224 k-points, 5 steps) to 34 s (10 atoms, 240 k-points, 7 steps) on 16 vCPUs, summing to 90 s.", "r²SCAN single point, 3 runs (5 atoms, spin-polarised, light settings): from 32 s to 44 s (both of those: 448 k-points) on 4 vCPUs (Intel Xeon), summing to 1.9 min.", "r²SCAN single point with band energies (10 atoms, 504 k-points, bands at 231 k-points, spin-polarised): 28 s on 16 vCPUs (Intel Xeon).", "Together these used 1.8 vCPU-hours."]}}